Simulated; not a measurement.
{"formula": "ScZrAg6", "space_group": "Pmm2", "property": "plasma frequency and Fermi velocity", "method": {"name": "r²SCAN", "program": "The DFT code and BoltzTraP2 26.3.1", "known_error": "In our tests on 28 metals, its plasma frequencies missed the measured ones by 13% in the median and were mostly too high, most of all in the magnets Fe and FeSn, at 1.7 and 2.6 times the measured."}, "notes": ["BoltzTraP2 interpolated the bands from 1600 irreducible k-points. The sums over the Fermi surface are at 300 K, without spin–orbit coupling. The plasma frequency is Drude's, unscreened. All electrons are taken to have one mean free path λ, which isn't calculated. Correlations that make electrons heavier are left out."], "structure": {"cell": {"a": 4.855, "b": 5.987, "c": 5.007}, "sites": [["Sc", "1a", 0, 0, 0], ["Zr", "1d", 0.5, 0.5, 0.3097], ["Ag", "1b", 0, 0.5, 0.9836], ["Ag", "1c", 0.5, 0, 0.3241], ["Ag", "2g", 0, 0.2531, 0.4912], ["Ag", "2h", 0.5, 0.246, 0.8162]], "relaxed_in": "r²SCAN", "starting_structure": "a calculated one from the Open Quantum Materials Database"}, "values": {"plasma_frequency_eV": 3.74, "rms_fermi_velocity_1e5_m_per_s": 4.32, "resistivity_times_mean_free_path_1e-16_ohm_m2": 16.6, "lowest_plasma_frequency_eV": 3.21, "highest_plasma_frequency_eV": 4.5, "resistivity_times_mean_free_path_along_best_axis_1e-16_ohm_m2": 11.9, "resistivity_times_mean_free_path_along_worst_axis_1e-16_ohm_m2": 22.9}, "ground_state": {"method": "r²SCAN", "program": "dft", "energy_above_hull_meV_per_atom": 29, "magnetic_order": "none"}, "notes_on_the_results": {"notes": ["The plasma frequency is 4.50 eV along b, 3.37 along c and 3.21 along a, with a root mean square of 3.74. On their own k-mesh, these sums have 0.52 states per eV and atom at the Fermi level.", "The resistivity times λ is 11.9 × 10⁻¹⁶ Ω m² along b, 18.9 along c and 22.9 along a, with a harmonic mean of 16.6."]}, "run_times": {"this_property": ["r²SCAN single point with band energies (8 atoms, 300 k-points, bands at 96 k-points): 31 s on 4 vCPUs (AMD EPYC).", "r²SCAN single point with band energies, 7 runs (8 atoms, 300 k-points): from 17 s (bands at 244 k-points) to 25 s (bands at 800 k-points) on 16 vCPUs (AMD EPYC), summing to 2.6 min.", "BoltzTraP2, band interpolation and Boltzmann transport, 4 runs (8 atoms): from 6 s (5 bands, 96 irreducible k-points) to 21 s (6 bands, 1,600 irreducible k-points) on 4 vCPUs (AMD EPYC), summing to 40 s.", "Together these used 46 vCPU-minutes."]}}